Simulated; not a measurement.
{"formula": "Cu2HgGeS4", "space_group": "I-42m", "property": "surface energy and band edges", "of": {"face": "(1 1 0)", "terminations": ["S, with 2 Cu at 0.19 Å beneath it as cut", "HgGeS2, with S at 1.75 Å beneath it as cut"]}, "method": {"name": "r²SCAN on a slab", "program": "dft"}, "notes": ["The cut breaks 4.9 Cu–S (2.30 Å), 2.4 Ge–S (2.25 Å) and 2.4 Hg–S (2.57 Å) bonds per nm², for the two new faces together.", "The slab's two sides differ, so its energy and stress are their means, and any pair of numbers is in the order of the terminations.", "The slab is bare and stoichiometric. A learned potential (PET-OMat) chose its cut.", "The values leave out spin–orbit coupling.", "The remaining notes are on the crystal's structure and ground state.", "The ground state's two gaps alone don't show whether spin–orbit coupling has inverted the bands.", "r²SCAN puts Cu's and Ag's filled d levels too high, so such a compound's gap is typically 0.6 to 1.1 eV too narrow, and can close."], "caution": "Some of these results are doubtful; see the notes after them.", "structure": {"cell": {"a": 5.507, "c": 10.494}, "sites": [["Cu", "4d", 0, 0.5, 0.25], ["Hg", "2a", 0, 0, 0], ["Ge", "2b", 0, 0, 0.5], ["S", "8i", 0.2251, 0.2251, 0.365]], "relaxed_in": "r²SCAN", "starting_structure": "a measured one from the Crystallography Open Database", "slab": {"atoms": 40, "thickness_A": 19.5, "surface_cell": {"a": 6.53, "b": 6.53, "gamma": 106.8}}}, "values": {"mean_surface_energy_J_per_m2": null, "ionisation_energy_eV": null, "electron_affinity_eV": null}, "ground_state": {"method": "r²SCAN", "program": "dft", "energy_above_hull_meV_per_atom": 0, "magnetic_order": "none"}, "notes_on_the_results": {"notes": ["As cut, the slab has an electric field inside, from a polar cut or from charge that passes between its sides, and it wasn't relaxed. Another termination of this face needn't have one. Such a field tilts a slab's levels, and makes its energy depend on its thickness. So its figures are unreliable, and none is given as a value."], "on_the_method": {"known_error": "None applies, since it gives no value."}}, "run_times": {"this_property": ["The learned potential PET-OMat, first guess at the structure, which DFT may not use (8 atoms): 12 s on 4 vCPUs (Intel Xeon).", "The learned potential PET-OMat, screening and relaxations of candidate slabs, 3 runs (at most 128 atoms): from 45 s (1 face) to 4.5 min (12 faces) on 16 vCPUs (Intel Xeon), summing to 6.2 min.", "r²SCAN relaxation in a fixed cell, 8 runs (cell with vacuum): from 59 s (24 atoms, 16 k-points, 4 steps) to 29 min (80 atoms, 12 k-points, 4 steps) on 16 vCPUs, summing to 71 min.", "r²SCAN single point, 10 runs: from 16 s (8 atoms, 252 k-points) to 3.0 min (24 atoms, 36 k-points, cell with vacuum) on 4 vCPUs, summing to 12 min.", "r²SCAN single point, 15 runs: from 26 s (24 atoms, 25 k-points, cell with vacuum) to 9.7 min (80 atoms, 15 k-points, cell with vacuum) on 16 vCPUs, summing to 53 min.", "r²SCAN single point (80 atoms, 54 k-points, cell with vacuum): 9.7 min on 32 vCPUs (AMD EPYC).", "r²SCAN single point with band energies, 4 runs (cell with vacuum): from 3.1 min (32 atoms, 36 k-points, bands at 28 k-points) to 25 min (80 atoms, 18 k-points, bands at 18 k-points) on 16 vCPUs (AMD EPYC), summing to 41 min.", "r²SCAN single point with band energies, 2 runs (8 atoms, bands at 1 k-point): 7 s (5×5×5 k-mesh) and 7 s (147 k-points) on 4 vCPUs (AMD EPYC).", "HSE06 single point with band energies (8 atoms, 5×5×5 k-mesh, bands at 2 k-points): 42 s on 16 vCPUs (Intel Xeon).", "HSE06 single point, 4 runs (cell with vacuum): from 5.2 min (24 atoms, 9 k-points) to 2.0 h (48 atoms, 6 k-points) on 16 vCPUs (AMD EPYC), summing to 3.0 h.", "Together these used 101 vCPU-hours.", "These runs were for 6 cuts of its faces together."]}}